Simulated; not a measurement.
{"material": "amorphous Ge₀.₆Ti₀.₄O₂ on GaN", "family": "amorphous insulators on GaN and silicon carbide", "design": {"channel": "GaN", "host": "Ge", "guest": "Ti", "share": 0.4, "nitrogen": 0}, "what": "one periodic stack of amorphous Ge₀.₆Ti₀.₄O₂ and GaN(0001), with two interfaces", "formula": "Ga120Ti16Ge24H18N120O89", "method": "Quenched from the melt with the learned potential PET-MAD, and partly relaxed in r²SCAN with the channel's inner planes held. The barriers use this stack's line-up, HSE06 edges for the channel, and dielectric-dependent PBE0 edges for the vibrating glass. The channel is two mirrored halves, whose backs are capped with hydrogen and face each other across a gap.", "check_against_measurements": {"summary": "Barriers for holes were compared with 18 photoemission values from three groups, mostly of simple oxides on GaN. A change of insulator within one group's values was 0.63 eV off, against 1.03 eV for predicting no change, but among the metal oxides alone it was hardly better than predicting no change. Barriers for electrons failed the same check (1.6 eV off, no better than no change), and oxynitrides, the interface's own dipole and the other properties are unchecked.", "properties": {"barrier for holes": {"bar": "missed, with an error in a change of 0.63 eV, where 0.5 was allowed and predicting no change gives 1.03", "least_change_taken_as_resolved": "0.65 eV"}}, "failed": {"barrier for electrons": "an error in a change of 1.63 eV, against a bar of 0.50 and 1.60 for predicting no change"}}, "known_limit": "Against 12 measured cases on GaN and SiC, ten of this method's conduction edges were within about 0.8 eV, as often high as low. MgO's was about 3 eV too low, and that of an oxide of Al and Ti 1.5 eV too high. So a change in the barrier for electrons between insulators was no better than predicting none.", "caveats": ["By our own rule, a cell is partly crystallised if its cations' strongest Bragg peak is over half a perfect crystal's. Glassy ones have 0.15 to 0.4 of it, and some lie between.", "The hybrid's gaps of these glasses can miss those of real films by about 2 eV either way. Silica's is 9.9 eV against a measured 8.9 (Afanas'ev and Stesmans, 2000), and MgO's barriers on GaN are 2.3 eV for holes and 0.1 for electrons, against a measured 1.2 and 2.8 (Supardan and colleagues, 2019)."], "quench_ps": 14.1, "partly_crystallised": false, "strongest_bragg_peak_of_the_cations": 0.208, "barriers_ev": {"electrons": 1.5, "holes": 1.889}, "r2scan_gap_at_one_k_point_ev": 2.221, "largest_force_left_ev_angstrom": 0.112, "structure_from_learned_potential": {"lattice_angstrom": [[9.567, 5.524, 0.0], [-9.567, 5.524, 0.0], [0.0, 0.0, 48.853]], "sites_fractional": [["Ga", 0.997, 0.5012, 0.5757], ["Ga", 0.1708, 0.8403, 0.573], ["Ga", 0.0017, 0.0024, 0.5744], ["Ga", 0.1669, 0.3371, 0.5723], ["Ga", 0.332, 0.669, 0.5729], ["Ga", 0.3308, 0.1712, 0.5738], ["Ga", 0.4966, 0.5057, 0.5762], ["Ga", 0.6703, 0.8398, 0.5766], ["Ga", 0.4986, 0.0056, 0.5741], ["Ga", 0.6638, 0.337, 0.5736], ["Ga", 0.8341, 0.6698, 0.5742], ["Ga", 0.8304, 0.1682, 0.5741], ["N", 0.163, 0.6685, 0.5617], ["N", 0.3338, 0.0058, 0.5599], ["N", 0.1639, 0.1675, 0.5604], ["N", 0.3333, 0.5036, 0.56], ["N", 0.5026, 0.8384, 0.5624], ["N", 0.4978, 0.3397, 0.562], ["N", 0.6659, 0.6712, 0.5627], ["N", 0.8358, 0.0041, 0.5618], ["N", 0.6652, 0.1692, 0.5606], ["N", 0.8328, 0.5034, 0.5609], ["N", 0.0013, 0.8371, 0.5607], ["N", 0.9976, 0.3352, 0.5613], ["Ga", 0.1654, 0.6663, 0.5214], ["Ga", 0.3335, 0.0008, 0.5207], ["Ga", 0.1661, 0.1661, 0.5209], ["Ga", 0.334, 0.5003, 0.5208], ["Ga", 0.5011, 0.8344, 0.5218], ["Ga", 0.4997, 0.3346, 0.5217], ["Ga", 0.6663, 0.6672, 0.5222], ["Ga", 0.8338, 0.0004, 0.5216], ["Ga", 0.6664, 0.1669, 0.5211], ["Ga", 0.8337, 0.5006, 0.5214], ["Ga", 0.0001, 0.8339, 0.5211], ["Ga", 0.9994, 0.3337, 0.5214], ["N", 0.0, 0.5, 0.5081], ["N", 0.1667, 0.8333, 0.5081], ["N", 0.0, 0.0, 0.5081], ["N", 0.1667, 0.3333, 0.5081], ["N", 0.3333, 0.6667, 0.5081], ["N", 0.3333, 0.1667, 0.5081], ["N", 0.5, 0.5, 0.5081], ["N", 0.6667, 0.8333, 0.5081], ["N", 0.5, 0.0, 0.5081], ["N", 0.6667, 0.3333, 0.5081], ["N", 0.8333, 0.6667, 0.5081], ["N", 0.8333, 0.1667, 0.5081], ["Ga", 0.0, 0.5, 0.468], ["Ga", 0.1667, 0.8333, 0.468], ["Ga", 0.0, 0.0, 0.468], ["Ga", 0.1667, 0.3333, 0.468], ["Ga", 0.3333, 0.6667, 0.468], ["Ga", 0.3333, 0.1667, 0.468], ["Ga", 0.5, 0.5, 0.468], ["Ga", 0.6667, 0.8333, 0.468], ["Ga", 0.5, 0.0, 0.468], ["Ga", 0.6667, 0.3333, 0.468], ["Ga", 0.8333, 0.6667, 0.468], ["Ga", 0.8333, 0.1667, 0.468], ["N", 0.1667, 0.6667, 0.4549], ["N", 0.3333, 1.0, 0.4549], ["N", 0.1667, 0.1667, 0.4549], ["N", 0.3333, 0.5, 0.4549], ["N", 0.5, 0.8333, 0.4549], ["N", 0.5, 0.3333, 0.4549], ["N", 0.6667, 0.6667, 0.4549], ["N", 0.8333, 1.0, 0.4549], ["N", 0.6667, 0.1667, 0.4549], ["N", 0.8333, 0.5, 0.4549], ["N", 0.0, 0.8333, 0.4549], ["N", 1.0, 0.3333, 0.4549], ["Ga", 0.1667, 0.6667, 0.4148], ["Ga", 0.3333, 1.0, 0.4148], ["Ga", 0.1667, 0.1667, 0.4148], ["Ga", 0.3333, 0.5, 0.4148], ["Ga", 0.5, 0.8333, 0.4148], ["Ga", 0.5, 0.3333, 0.4148], ["Ga", 0.6667, 0.6667, 0.4148], ["Ga", 0.8333, 1.0, 0.4148], ["Ga", 0.6667, 0.1667, 0.4148], ["Ga", 0.8333, 0.5, 0.4148], ["Ga", 0.0, 0.8333, 0.4148], ["Ga", 1.0, 0.3333, 0.4148], ["N", 0.0, 0.5, 0.4017], ["N", 0.1667, 0.8333, 0.4017], ["N", 0.0, 0.0, 0.4017], ["N", 0.1667, 0.3333, 0.4017], ["N", 0.3333, 0.6667, 0.4017], ["N", 0.3333, 0.1667, 0.4017], ["N", 0.5, 0.5, 0.4017], ["N", 0.6667, 0.8333, 0.4017], ["N", 0.5, 0.0, 0.4017], ["N", 0.6667, 0.3333, 0.4017], ["N", 0.8333, 0.6667, 0.4017], ["N", 0.8333, 0.1667, 0.4017], ["Ga", 0.0, 0.5, 0.3617], ["Ga", 0.1667, 0.8333, 0.3617], ["Ga", 0.0, 0.0, 0.3617], ["Ga", 0.1667, 0.3333, 0.3617], ["Ga", 0.3333, 0.6667, 0.3617], ["Ga", 0.3333, 0.1667, 0.3617], ["Ga", 0.5, 0.5, 0.3617], ["Ga", 0.6667, 0.8333, 0.3617], ["Ga", 0.5, 0.0, 0.3617], ["Ga", 0.6667, 0.3333, 0.3617], ["Ga", 0.8333, 0.6667, 0.3617], ["Ga", 0.8333, 0.1667, 0.3617], ["N", 0.1667, 0.6667, 0.3486], ["N", 0.3333, 1.0, 0.3486], ["N", 0.1667, 0.1667, 0.3486], ["N", 0.3333, 0.5, 0.3486], ["N", 0.5, 0.8333, 0.3486], ["N", 0.5, 0.3333, 0.3486], ["N", 0.6667, 0.6667, 0.3486], ["N", 0.8333, 1.0, 0.3486], ["N", 0.6667, 0.1667, 0.3486], ["N", 0.8333, 0.5, 0.3486], ["N", 0.0, 0.8333, 0.3486], ["N", 1.0, 0.3333, 0.3486], ["H", 0.3333, 1.0, 0.3277], ["H", 0.1667, 0.1667, 0.3277], ["H", 0.3333, 0.5, 0.3277], ["H", 0.5, 0.8333, 0.3277], ["H", 0.6667, 0.6667, 0.3277], ["H", 0.6667, 0.1667, 0.3277], ["H", 0.8333, 0.5, 0.3277], ["H", 0.0, 0.8333, 0.3277], ["H", 1.0, 0.3333, 0.3277], ["Ga", 0.9987, 0.4924, 0.0018], ["Ga", 0.1678, 0.829, 0.9987], ["Ga", 0.0109, 0.0043, 0.0019], ["Ga", 0.1677, 0.3368, 0.0006], ["Ga", 0.3368, 0.6658, 0.0015], ["Ga", 0.3199, 0.1526, 0.9995], ["Ga", 0.4946, 0.4942, 0.9991], ["Ga", 0.6719, 0.828, 0.0012], ["Ga", 0.5065, 0.9945, 0.0007], ["Ga", 0.6639, 0.3272, 0.9998], ["Ga", 0.833, 0.6639, 0.0], ["Ga", 0.8397, 0.1583, 0.9994], ["N", 0.1647, 0.6635, 0.0129], ["N", 0.3357, 0.9943, 0.0122], ["N", 0.1689, 0.173, 0.0147], ["N", 0.3339, 0.4993, 0.0142], ["N", 0.506, 0.8296, 0.0143], ["N", 0.4922, 0.3222, 0.0109], ["N", 0.6641, 0.6558, 0.0132], ["N", 0.839, 0.9947, 0.0148], ["N", 0.6729, 0.1649, 0.0122], ["N", 0.8309, 0.4946, 0.0134], ["N", 0.0028, 0.8319, 0.0123], ["N", 0.9983, 0.3281, 0.014], ["Ga", 0.1664, 0.6666, 0.0531], ["Ga", 0.3337, 0.9992, 0.0527], ["Ga", 0.1671, 0.1681, 0.054], ["Ga", 0.3336, 0.4998, 0.0534], ["Ga", 0.5012, 0.8329, 0.0536], ["Ga", 0.4987, 0.3321, 0.0523], ["Ga", 0.6662, 0.665, 0.053], ["Ga", 0.834, 0.9997, 0.0538], ["Ga", 0.6684, 0.1669, 0.0526], ["Ga", 0.8329, 0.4993, 0.0531], ["Ga", 0.0003, 0.8329, 0.0529], ["Ga", 0.9996, 0.3321, 0.0534], ["N", 0.0, 0.5, 0.0663], ["N", 0.1667, 0.8333, 0.0663], ["N", 0.0, 0.0, 0.0663], ["N", 0.1667, 0.3333, 0.0663], ["N", 0.3333, 0.6667, 0.0663], ["N", 0.3333, 0.1667, 0.0663], ["N", 0.5, 0.5, 0.0663], ["N", 0.6667, 0.8333, 0.0663], ["N", 0.5, 0.0, 0.0663], ["N", 0.6667, 0.3333, 0.0663], ["N", 0.8333, 0.6667, 0.0663], ["N", 0.8333, 0.1667, 0.0663], ["Ga", 0.0, 0.5, 0.1063], ["Ga", 0.1667, 0.8333, 0.1063], ["Ga", 0.0, 0.0, 0.1063], ["Ga", 0.1667, 0.3333, 0.1063], ["Ga", 0.3333, 0.6667, 0.1063], ["Ga", 0.3333, 0.1667, 0.1063], ["Ga", 0.5, 0.5, 0.1063], ["Ga", 0.6667, 0.8333, 0.1063], ["Ga", 0.5, 0.0, 0.1063], ["Ga", 0.6667, 0.3333, 0.1063], ["Ga", 0.8333, 0.6667, 0.1063], ["Ga", 0.8333, 0.1667, 0.1063], ["N", 0.1667, 0.6667, 0.1194], ["N", 0.3333, 1.0, 0.1194], ["N", 0.1667, 0.1667, 0.1194], ["N", 0.3333, 0.5, 0.1194], ["N", 0.5, 0.8333, 0.1194], ["N", 0.5, 0.3333, 0.1194], ["N", 0.6667, 0.6667, 0.1194], ["N", 0.8333, 1.0, 0.1194], ["N", 0.6667, 0.1667, 0.1194], ["N", 0.8333, 0.5, 0.1194], ["N", 0.0, 0.8333, 0.1194], ["N", 1.0, 0.3333, 0.1194], ["Ga", 0.1667, 0.6667, 0.1595], ["Ga", 0.3333, 1.0, 0.1595], ["Ga", 0.1667, 0.1667, 0.1595], ["Ga", 0.3333, 0.5, 0.1595], ["Ga", 0.5, 0.8333, 0.1595], ["Ga", 0.5, 0.3333, 0.1595], ["Ga", 0.6667, 0.6667, 0.1595], ["Ga", 0.8333, 1.0, 0.1595], ["Ga", 0.6667, 0.1667, 0.1595], ["Ga", 0.8333, 0.5, 0.1595], ["Ga", 0.0, 0.8333, 0.1595], ["Ga", 1.0, 0.3333, 0.1595], ["N", 0.0, 0.5, 0.1726], ["N", 0.1667, 0.8333, 0.1726], ["N", 0.0, 0.0, 0.1726], ["N", 0.1667, 0.3333, 0.1726], ["N", 0.3333, 0.6667, 0.1726], ["N", 0.3333, 0.1667, 0.1726], ["N", 0.5, 0.5, 0.1726], ["N", 0.6667, 0.8333, 0.1726], ["N", 0.5, 0.0, 0.1726], ["N", 0.6667, 0.3333, 0.1726], ["N", 0.8333, 0.6667, 0.1726], ["N", 0.8333, 0.1667, 0.1726], ["Ga", 0.0, 0.5, 0.2127], ["Ga", 0.1667, 0.8333, 0.2127], ["Ga", 0.0, 0.0, 0.2127], ["Ga", 0.1667, 0.3333, 0.2127], ["Ga", 0.3333, 0.6667, 0.2127], ["Ga", 0.3333, 0.1667, 0.2127], ["Ga", 0.5, 0.5, 0.2127], ["Ga", 0.6667, 0.8333, 0.2127], ["Ga", 0.5, 0.0, 0.2127], ["Ga", 0.6667, 0.3333, 0.2127], ["Ga", 0.8333, 0.6667, 0.2127], ["Ga", 0.8333, 0.1667, 0.2127], ["N", 0.1667, 0.6667, 0.2258], ["N", 0.3333, 1.0, 0.2258], ["N", 0.1667, 0.1667, 0.2258], ["N", 0.3333, 0.5, 0.2258], ["N", 0.5, 0.8333, 0.2258], ["N", 0.5, 0.3333, 0.2258], ["N", 0.6667, 0.6667, 0.2258], ["N", 0.8333, 1.0, 0.2258], ["N", 0.6667, 0.1667, 0.2258], ["N", 0.8333, 0.5, 0.2258], ["N", 0.0, 0.8333, 0.2258], ["N", 1.0, 0.3333, 0.2258], ["H", 0.3333, 1.0, 0.2466], ["H", 0.1667, 0.1667, 0.2466], ["H", 0.3333, 0.5, 0.2466], ["H", 0.5, 0.8333, 0.2466], ["H", 0.6667, 0.6667, 0.2466], ["H", 0.6667, 0.1667, 0.2466], ["H", 0.8333, 0.5, 0.2466], ["H", 0.0, 0.8333, 0.2466], ["H", 1.0, 0.3333, 0.2466], ["O", 0.9403, 0.1236, 0.8725], ["O", 0.6241, 0.0118, 0.6611], ["O", 0.4594, 0.0348, 0.8598], ["O", 0.1275, 0.3984, 0.8644], ["O", 0.3142, 0.6516, 0.6099], ["Ge", 0.4426, 0.0224, 0.7203], ["O", 0.7972, 0.4592, 0.9172], ["O", 0.3358, 0.4003, 0.7541], ["O", 0.0221, 0.0564, 0.8206], ["Ge", 0.7272, 0.6051, 0.7198], ["O", 0.4784, 0.531, 0.6133], ["O", 0.1752, 0.0495, 0.9714], ["O", 0.2083, 0.0935, 0.659], ["Ti", 0.9632, 0.4015, 0.7756], ["O", 0.2393, 0.3858, 0.6586], ["O", 0.4659, 0.7065, 0.6597], ["Ge", 0.8465, 0.5, 0.9516], ["O", 0.9762, 0.4614, 0.9631], ["O", 0.5547, 0.5578, 0.7124], ["O", 0.1775, 0.588, 0.6582], ["O", 0.977, 0.937, 0.9333], ["O", 0.3418, 0.28, 0.7046], ["O", 0.4361, 0.5015, 0.8656], ["Ge", 0.409, 0.4049, 0.9338], ["O", 0.16, 0.3535, 0.9636], ["Ge", 0.8751, 0.9438, 0.702], ["O", 0.1006, 0.6834, 0.701], ["Ge", 0.2709, 0.7389, 0.9403], ["O", 0.336, 0.6768, 0.9648], ["O", 0.7932, 0.5134, 0.7016], ["O", 0.717, 0.8397, 0.8127], ["O", 0.3212, 0.8713, 0.6589], ["O", 0.1422, 0.4568, 0.7855], ["Ti", 0.6041, 0.1968, 0.848], ["O", 0.178, 0.8201, 0.958], ["O", 0.7548, 0.5856, 0.869], ["O", 0.9717, 0.4695, 0.6131], ["O", 0.5914, 0.1492, 0.8105], ["O", 0.3955, 0.8477, 0.9167], ["Ge", 0.3512, 0.9048, 0.8367], ["O", 0.4645, 0.0202, 0.6106], ["O", 0.5517, 0.4654, 0.9105], ["O", 0.5942, 0.1426, 0.9202], ["O", 0.9774, 0.5052, 0.746], ["O", 0.7326, 0.8324, 0.9664], ["Ti", 0.9384, 0.2939, 0.8755], ["O", 0.9336, 0.4622, 0.8686], ["Ge", 0.1305, 0.8552, 0.8827], ["Ge", 0.7975, 0.0464, 0.7552], ["Ge", 0.38, 0.4375, 0.7198], ["O", 0.8375, 0.7841, 0.716], ["O", 0.2072, 0.801, 0.8579], ["Ge", 0.2663, 0.3849, 0.876], ["O", 0.8614, 0.6936, 0.6112], ["O", 0.76, 0.2043, 0.8585], ["Ti", 0.1475, 0.2026, 0.6355], ["O", 0.6715, 0.3371, 0.6108], ["Ge", 0.4495, 0.0965, 0.7881], ["O", 0.1569, 0.5889, 0.9223], ["Ge", 0.4789, 0.372, 0.8078], ["Ge", 0.2214, 0.1094, 0.6948], ["Ti", 0.83, 0.9688, 0.9432], ["Ge", 0.4667, 0.8525, 0.6716], ["Ti", 0.5574, 0.819, 0.7979], ["O", 0.5191, 0.3237, 0.8393], ["O", 0.9797, 0.1581, 0.6476], ["Ge", 0.8786, 0.5572, 0.886], ["O", 0.3372, 0.3998, 0.8104], ["Ti", 0.0596, 0.0844, 0.8569], ["O", 0.9994, 0.3874, 0.6955], ["Ge", 0.0098, 0.8331, 0.6241], ["Ti", 0.8012, 0.5796, 0.7883], ["Ti", 0.7926, 0.0126, 0.6398], ["Ti", 0.5717, 0.4534, 0.8714], ["Ge", 0.1648, 0.4558, 0.6812], ["O", 0.867, 0.4597, 0.7967], ["O", 0.681, 0.3578, 0.9616], ["O", 0.5942, 0.3013, 0.8829], ["O", 0.7479, 0.5697, 0.7535], ["O", 0.5999, 0.1666, 0.7074], ["O", 0.4398, 0.8248, 0.8235], ["O", 0.4402, 0.2475, 0.7821], ["O", 0.4432, 0.0247, 0.7558], ["O", 0.8802, 0.1195, 0.9647], ["O", 0.7894, 0.0197, 0.7197], ["O", 0.3089, 0.1639, 0.6116], ["Ge", 0.1509, 0.7297, 0.6669], ["O", 0.1755, 0.8687, 0.6113], ["O", 0.1843, 0.331, 0.6092], ["O", 0.2354, 0.2167, 0.8689], ["O", 0.2687, 0.4022, 0.9142], ["O", 0.4707, 0.5059, 0.9625], ["O", 0.9017, 0.981, 0.7676], ["O", 0.9603, 0.2999, 0.9134], ["O", 0.8663, 0.2209, 0.7646], ["O", 0.2824, 0.514, 0.7086], ["O", 0.6354, 0.5294, 0.8044], ["O", 0.7076, 0.8887, 0.6136], ["Ti", 0.955, 0.5142, 0.7104], ["O", 0.8038, 0.1692, 0.6125], ["Ge", 0.626, 0.1741, 0.6718], ["O", 0.6336, 0.949, 0.7708], ["Ti", 0.3615, 0.5615, 0.6328], ["O", 0.9211, 0.7579, 0.7982], ["O", 0.0111, 0.9926, 0.6142], ["O", 0.4111, 0.2454, 0.9378], ["O", 0.2844, 0.0055, 0.709], ["O", 0.809, 0.9135, 0.6686], ["Ge", 0.556, 0.9767, 0.9302], ["Ge", 0.1356, 0.9489, 0.9409], ["Ge", 0.3095, 0.4825, 0.7822], ["O", 0.5242, 0.9802, 0.9647], ["O", 0.0297, 0.7803, 0.6574], ["O", 0.4445, 0.6552, 0.781], ["O", 0.4502, 0.8757, 0.7069], ["O", 0.6928, 0.9538, 0.9199], ["O", 0.8747, 0.6576, 0.9636], ["O", 0.009, 0.7092, 0.9014], ["Ge", 0.8135, 0.3304, 0.6237], ["O", 0.4788, 0.1641, 0.6579], ["O", 0.786, 0.3032, 0.6596], ["Ti", 0.5862, 0.2962, 0.9213], ["O", 0.0317, 0.9157, 0.867], ["Ti", 0.3531, 0.0501, 0.6314], ["Ti", 0.8967, 0.909, 0.8009], ["Ti", 0.0985, 0.4134, 0.9358], ["O", 0.2268, 0.9683, 0.9103], ["O", 0.3065, 0.9724, 0.8079], ["O", 0.0543, 0.0616, 0.7071]]}, "structure_after_r2scan": {"lattice_angstrom": [[9.567, 5.524, 0.0], [-9.567, 5.524, 0.0], [0.0, 0.0, 48.853]], "sites_fractional": [["Ga", 0.9969, 0.5003, 0.5755], ["Ga", 0.171, 0.8395, 0.5731], ["Ga", 0.0031, 0.0028, 0.5744], ["Ga", 0.165, 0.334, 0.5712], ["Ga", 0.3319, 0.6677, 0.5733], ["Ga", 0.3312, 0.1703, 0.5737], ["Ga", 0.4969, 0.505, 0.5763], ["Ga", 0.671, 0.8405, 0.5767], ["Ga", 0.4987, 0.0051, 0.5743], ["Ga", 0.6644, 0.3365, 0.5736], ["Ga", 0.8345, 0.6693, 0.5742], ["Ga", 0.8311, 0.1683, 0.5743], ["N", 0.1637, 0.6679, 0.5619], ["N", 0.3342, 0.005, 0.56], ["N", 0.165, 0.1657, 0.5598], ["N", 0.3329, 0.5022, 0.5603], ["N", 0.5024, 0.8375, 0.5626], ["N", 0.4983, 0.3393, 0.562], ["N", 0.6662, 0.6713, 0.5629], ["N", 0.8368, 0.0044, 0.5619], ["N", 0.6655, 0.1684, 0.5608], ["N", 0.8331, 0.5033, 0.5609], ["N", 0.0018, 0.837, 0.5608], ["N", 0.9968, 0.3349, 0.5609], ["Ga", 0.1655, 0.6663, 0.5215], ["Ga", 0.3336, 0.0008, 0.5208], ["Ga", 0.1662, 0.1656, 0.5206], ["Ga", 0.3341, 0.5004, 0.5209], ["Ga", 0.5011, 0.8344, 0.5219], ["Ga", 0.4998, 0.3346, 0.5217], ["Ga", 0.6664, 0.6673, 0.5222], ["Ga", 0.834, 0.0007, 0.5217], ["Ga", 0.6664, 0.1667, 0.5212], ["Ga", 0.8338, 0.5007, 0.5214], ["Ga", 0.0002, 0.834, 0.5211], ["Ga", 0.9989, 0.3336, 0.5212], ["N", 0.0, 0.5, 0.5081], ["N", 0.1667, 0.8333, 0.5081], ["N", 0.0, 0.0, 0.5081], ["N", 0.1667, 0.3333, 0.5081], ["N", 0.3333, 0.6667, 0.5081], ["N", 0.3333, 0.1667, 0.5081], ["N", 0.5, 0.5, 0.5081], ["N", 0.6667, 0.8333, 0.5081], ["N", 0.5, 0.0, 0.5081], ["N", 0.6667, 0.3333, 0.5081], ["N", 0.8333, 0.6667, 0.5081], ["N", 0.8333, 0.1667, 0.5081], ["Ga", 0.0, 0.5, 0.468], ["Ga", 0.1667, 0.8333, 0.468], ["Ga", 0.0, 0.0, 0.468], ["Ga", 0.1667, 0.3333, 0.468], ["Ga", 0.3333, 0.6667, 0.468], ["Ga", 0.3333, 0.1667, 0.468], ["Ga", 0.5, 0.5, 0.468], ["Ga", 0.6667, 0.8333, 0.468], ["Ga", 0.5, 0.0, 0.468], ["Ga", 0.6667, 0.3333, 0.468], ["Ga", 0.8333, 0.6667, 0.468], ["Ga", 0.8333, 0.1667, 0.468], ["N", 0.1667, 0.6667, 0.4549], ["N", 0.3333, 1.0, 0.4549], ["N", 0.1667, 0.1667, 0.4549], ["N", 0.3333, 0.5, 0.4549], ["N", 0.5, 0.8333, 0.4549], ["N", 0.5, 0.3333, 0.4549], ["N", 0.6667, 0.6667, 0.4549], ["N", 0.8333, 1.0, 0.4549], ["N", 0.6667, 0.1667, 0.4549], ["N", 0.8333, 0.5, 0.4549], ["N", 0.0, 0.8333, 0.4549], ["N", 1.0, 0.3333, 0.4549], ["Ga", 0.1667, 0.6667, 0.4148], ["Ga", 0.3333, 1.0, 0.4148], ["Ga", 0.1667, 0.1667, 0.4148], ["Ga", 0.3333, 0.5, 0.4148], ["Ga", 0.5, 0.8333, 0.4148], ["Ga", 0.5, 0.3333, 0.4148], ["Ga", 0.6667, 0.6667, 0.4148], ["Ga", 0.8333, 1.0, 0.4148], ["Ga", 0.6667, 0.1667, 0.4148], ["Ga", 0.8333, 0.5, 0.4148], ["Ga", 0.0, 0.8333, 0.4148], ["Ga", 1.0, 0.3333, 0.4148], ["N", 0.0, 0.5, 0.4017], ["N", 0.1667, 0.8333, 0.4017], ["N", 0.0, 0.0, 0.4017], ["N", 0.1667, 0.3333, 0.4017], ["N", 0.3333, 0.6667, 0.4017], ["N", 0.3333, 0.1667, 0.4017], ["N", 0.5, 0.5, 0.4017], ["N", 0.6667, 0.8333, 0.4017], ["N", 0.5, 0.0, 0.4017], ["N", 0.6667, 0.3333, 0.4017], ["N", 0.8333, 0.6667, 0.4017], ["N", 0.8333, 0.1667, 0.4017], ["Ga", 0.0, 0.5, 0.3617], ["Ga", 0.1667, 0.8333, 0.3617], ["Ga", 0.0, 0.0, 0.3617], ["Ga", 0.1667, 0.3333, 0.3617], ["Ga", 0.3333, 0.6667, 0.3617], ["Ga", 0.3333, 0.1667, 0.3617], ["Ga", 0.5, 0.5, 0.3617], ["Ga", 0.6667, 0.8333, 0.3617], ["Ga", 0.5, 0.0, 0.3617], ["Ga", 0.6667, 0.3333, 0.3617], ["Ga", 0.8333, 0.6667, 0.3617], ["Ga", 0.8333, 0.1667, 0.3617], ["N", 0.1667, 0.6667, 0.3486], ["N", 0.3333, 1.0, 0.3486], ["N", 0.1667, 0.1667, 0.3486], ["N", 0.3333, 0.5, 0.3486], ["N", 0.5, 0.8333, 0.3486], ["N", 0.5, 0.3333, 0.3486], ["N", 0.6667, 0.6667, 0.3486], ["N", 0.8333, 1.0, 0.3486], ["N", 0.6667, 0.1667, 0.3486], ["N", 0.8333, 0.5, 0.3486], ["N", 0.0, 0.8333, 0.3486], ["N", 1.0, 0.3333, 0.3486], ["H", 0.3333, 1.0, 0.3277], ["H", 0.1667, 0.1667, 0.3277], ["H", 0.3333, 0.5, 0.3277], ["H", 0.5, 0.8333, 0.3277], ["H", 0.6667, 0.6667, 0.3277], ["H", 0.6667, 0.1667, 0.3277], ["H", 0.8333, 0.5, 0.3277], ["H", 0.0, 0.8333, 0.3277], ["H", 1.0, 0.3333, 0.3277], ["Ga", 0.9995, 0.4941, 0.0018], ["Ga", 0.1673, 0.8302, 0.9987], ["Ga", 0.0137, 0.0054, 0.0017], ["Ga", 0.1677, 0.3372, 0.0], ["Ga", 0.3352, 0.6654, 0.0001], ["Ga", 0.3197, 0.1546, 0.9995], ["Ga", 0.4952, 0.4971, 0.9992], ["Ga", 0.6721, 0.8292, 0.001], ["Ga", 0.5041, 0.9946, 0.9998], ["Ga", 0.6637, 0.3292, 0.9998], ["Ga", 0.8341, 0.6648, 0.0004], ["Ga", 0.8392, 0.1602, 0.9991], ["N", 0.1652, 0.6652, 0.0129], ["N", 0.335, 0.9958, 0.0121], ["N", 0.1698, 0.1748, 0.015], ["N", 0.3333, 0.5005, 0.0139], ["N", 0.5042, 0.8293, 0.0134], ["N", 0.4927, 0.3248, 0.0109], ["N", 0.6657, 0.6585, 0.0132], ["N", 0.8406, 0.9965, 0.0141], ["N", 0.6705, 0.1644, 0.0115], ["N", 0.8313, 0.4952, 0.0135], ["N", 0.003, 0.8324, 0.0127], ["N", 0.9984, 0.329, 0.0137], ["Ga", 0.1667, 0.667, 0.053], ["Ga", 0.3336, 0.9994, 0.0527], ["Ga", 0.1672, 0.1685, 0.054], ["Ga", 0.3331, 0.5, 0.0532], ["Ga", 0.5004, 0.8324, 0.0531], ["Ga", 0.4985, 0.3323, 0.0523], ["Ga", 0.6663, 0.6654, 0.053], ["Ga", 0.8344, 0.9999, 0.0534], ["Ga", 0.6677, 0.1665, 0.0524], ["Ga", 0.833, 0.4994, 0.0532], ["Ga", 0.0004, 0.8331, 0.053], ["Ga", 0.9998, 0.3322, 0.0533], ["N", 0.0, 0.5, 0.0663], ["N", 0.1667, 0.8333, 0.0663], ["N", 0.0, 0.0, 0.0663], ["N", 0.1667, 0.3333, 0.0663], ["N", 0.3333, 0.6667, 0.0663], ["N", 0.3333, 0.1667, 0.0663], ["N", 0.5, 0.5, 0.0663], ["N", 0.6667, 0.8333, 0.0663], ["N", 0.5, 0.0, 0.0663], ["N", 0.6667, 0.3333, 0.0663], ["N", 0.8333, 0.6667, 0.0663], ["N", 0.8333, 0.1667, 0.0663], ["Ga", 0.0, 0.5, 0.1063], ["Ga", 0.1667, 0.8333, 0.1063], ["Ga", 0.0, 0.0, 0.1063], ["Ga", 0.1667, 0.3333, 0.1063], ["Ga", 0.3333, 0.6667, 0.1063], ["Ga", 0.3333, 0.1667, 0.1063], ["Ga", 0.5, 0.5, 0.1063], ["Ga", 0.6667, 0.8333, 0.1063], ["Ga", 0.5, 0.0, 0.1063], ["Ga", 0.6667, 0.3333, 0.1063], ["Ga", 0.8333, 0.6667, 0.1063], ["Ga", 0.8333, 0.1667, 0.1063], ["N", 0.1667, 0.6667, 0.1194], ["N", 0.3333, 1.0, 0.1194], ["N", 0.1667, 0.1667, 0.1194], ["N", 0.3333, 0.5, 0.1194], ["N", 0.5, 0.8333, 0.1194], ["N", 0.5, 0.3333, 0.1194], ["N", 0.6667, 0.6667, 0.1194], ["N", 0.8333, 1.0, 0.1194], ["N", 0.6667, 0.1667, 0.1194], ["N", 0.8333, 0.5, 0.1194], ["N", 0.0, 0.8333, 0.1194], ["N", 1.0, 0.3333, 0.1194], ["Ga", 0.1667, 0.6667, 0.1595], ["Ga", 0.3333, 1.0, 0.1595], ["Ga", 0.1667, 0.1667, 0.1595], ["Ga", 0.3333, 0.5, 0.1595], ["Ga", 0.5, 0.8333, 0.1595], ["Ga", 0.5, 0.3333, 0.1595], ["Ga", 0.6667, 0.6667, 0.1595], ["Ga", 0.8333, 1.0, 0.1595], ["Ga", 0.6667, 0.1667, 0.1595], ["Ga", 0.8333, 0.5, 0.1595], ["Ga", 0.0, 0.8333, 0.1595], ["Ga", 1.0, 0.3333, 0.1595], ["N", 0.0, 0.5, 0.1726], ["N", 0.1667, 0.8333, 0.1726], ["N", 0.0, 0.0, 0.1726], ["N", 0.1667, 0.3333, 0.1726], ["N", 0.3333, 0.6667, 0.1726], ["N", 0.3333, 0.1667, 0.1726], ["N", 0.5, 0.5, 0.1726], ["N", 0.6667, 0.8333, 0.1726], ["N", 0.5, 0.0, 0.1726], ["N", 0.6667, 0.3333, 0.1726], ["N", 0.8333, 0.6667, 0.1726], ["N", 0.8333, 0.1667, 0.1726], ["Ga", 0.0, 0.5, 0.2127], ["Ga", 0.1667, 0.8333, 0.2127], ["Ga", 0.0, 0.0, 0.2127], ["Ga", 0.1667, 0.3333, 0.2127], ["Ga", 0.3333, 0.6667, 0.2127], ["Ga", 0.3333, 0.1667, 0.2127], ["Ga", 0.5, 0.5, 0.2127], ["Ga", 0.6667, 0.8333, 0.2127], ["Ga", 0.5, 0.0, 0.2127], ["Ga", 0.6667, 0.3333, 0.2127], ["Ga", 0.8333, 0.6667, 0.2127], ["Ga", 0.8333, 0.1667, 0.2127], ["N", 0.1667, 0.6667, 0.2258], ["N", 0.3333, 1.0, 0.2258], ["N", 0.1667, 0.1667, 0.2258], ["N", 0.3333, 0.5, 0.2258], ["N", 0.5, 0.8333, 0.2258], ["N", 0.5, 0.3333, 0.2258], ["N", 0.6667, 0.6667, 0.2258], ["N", 0.8333, 1.0, 0.2258], ["N", 0.6667, 0.1667, 0.2258], ["N", 0.8333, 0.5, 0.2258], ["N", 0.0, 0.8333, 0.2258], ["N", 1.0, 0.3333, 0.2258], ["H", 0.3333, 1.0, 0.2466], ["H", 0.1667, 0.1667, 0.2466], ["H", 0.3333, 0.5, 0.2466], ["H", 0.5, 0.8333, 0.2466], ["H", 0.6667, 0.6667, 0.2466], ["H", 0.6667, 0.1667, 0.2466], ["H", 0.8333, 0.5, 0.2466], ["H", 0.0, 0.8333, 0.2466], ["H", 1.0, 0.3333, 0.2466], ["O", 0.9504, 0.1458, 0.8694], ["O", 0.6245, 0.0168, 0.6616], ["O", 0.4668, 0.0416, 0.861], ["O", 0.1391, 0.4216, 0.8645], ["O", 0.3169, 0.6494, 0.6104], ["Ge", 0.4436, 0.0257, 0.7211], ["O", 0.7997, 0.4649, 0.917], ["O", 0.3278, 0.3972, 0.7543], ["O", 0.0277, 0.0628, 0.8189], ["Ge", 0.7288, 0.5993, 0.7197], ["O", 0.477, 0.5268, 0.6136], ["O", 0.169, 0.0479, 0.972], ["O", 0.2072, 0.089, 0.6591], ["Ti", 0.958, 0.3922, 0.7757], ["O", 0.2416, 0.3921, 0.6562], ["O", 0.4763, 0.7164, 0.6606], ["Ge", 0.8482, 0.5043, 0.9515], ["O", 0.9758, 0.4641, 0.9633], ["O", 0.5547, 0.5499, 0.714], ["O", 0.1844, 0.5953, 0.6586], ["O", 0.9682, 0.9416, 0.9343], ["O", 0.3349, 0.2778, 0.7041], ["O", 0.4446, 0.5155, 0.8658], ["Ge", 0.4099, 0.4164, 0.9346], ["O", 0.157, 0.3439, 0.963], ["Ge", 0.8708, 0.9373, 0.7017], ["O", 0.0969, 0.6781, 0.7015], ["Ge", 0.2585, 0.7378, 0.9397], ["O", 0.2985, 0.647, 0.9635], ["O", 0.7902, 0.5032, 0.7017], ["O", 0.7185, 0.8394, 0.8134], ["O", 0.323, 0.8747, 0.66], ["O", 0.1366, 0.4495, 0.7867], ["Ti", 0.6076, 0.206, 0.8487], ["O", 0.1677, 0.8183, 0.9579], ["O", 0.7576, 0.5912, 0.8691], ["O", 0.9723, 0.4694, 0.613], ["O", 0.5964, 0.155, 0.8114], ["O", 0.384, 0.8413, 0.9155], ["Ge", 0.3567, 0.9113, 0.8381], ["O", 0.4658, 0.0186, 0.6109], ["O", 0.5532, 0.4725, 0.9115], ["O", 0.5796, 0.1424, 0.9223], ["O", 0.9776, 0.4944, 0.7458], ["O", 0.7153, 0.8338, 0.9651], ["Ti", 0.9492, 0.3144, 0.8755], ["O", 0.9472, 0.4839, 0.8684], ["Ge", 0.1323, 0.8699, 0.8831], ["Ge", 0.7923, 0.0362, 0.7555], ["Ge", 0.3779, 0.4343, 0.7202], ["O", 0.8377, 0.7766, 0.7142], ["O", 0.2093, 0.8136, 0.8589], ["Ge", 0.2738, 0.4016, 0.8761], ["O", 0.864, 0.6923, 0.6112], ["O", 0.767, 0.2244, 0.8598], ["Ti", 0.1415, 0.1946, 0.6354], ["O", 0.6718, 0.3358, 0.6107], ["Ge", 0.4545, 0.1004, 0.7889], ["O", 0.1418, 0.5921, 0.9207], ["Ge", 0.4825, 0.3765, 0.8081], ["Ge", 0.218, 0.1052, 0.6949], ["Ti", 0.8169, 0.9715, 0.9426], ["Ge", 0.4694, 0.8581, 0.6728], ["Ti", 0.556, 0.8155, 0.7992], ["O", 0.5252, 0.3326, 0.8399], ["O", 0.9761, 0.1515, 0.6489], ["Ge", 0.884, 0.569, 0.8867], ["O", 0.3373, 0.3986, 0.8108], ["Ti", 0.0681, 0.1011, 0.855], ["O", 0.0029, 0.3847, 0.6941], ["Ge", 0.0115, 0.8317, 0.6244], ["Ti", 0.8052, 0.5793, 0.7886], ["Ti", 0.7892, 0.0118, 0.6403], ["Ti", 0.575, 0.4614, 0.8723], ["Ge", 0.1689, 0.4577, 0.6802], ["O", 0.8633, 0.4529, 0.7967], ["O", 0.6821, 0.363, 0.9616], ["O", 0.5893, 0.3054, 0.8842], ["O", 0.7612, 0.5742, 0.7534], ["O", 0.5992, 0.17, 0.7077], ["O", 0.4433, 0.829, 0.8251], ["O", 0.4451, 0.2513, 0.7827], ["O", 0.448, 0.0297, 0.7565], ["O", 0.8595, 0.1216, 0.9634], ["O", 0.7838, 0.0098, 0.72], ["O", 0.3115, 0.1629, 0.6113], ["Ge", 0.1529, 0.7325, 0.668], ["O", 0.1768, 0.8674, 0.6114], ["O", 0.1563, 0.3003, 0.6075], ["O", 0.2425, 0.2339, 0.8682], ["O", 0.275, 0.4189, 0.9142], ["O", 0.4746, 0.5199, 0.963], ["O", 0.8948, 0.9681, 0.7676], ["O", 0.9699, 0.3109, 0.9132], ["O", 0.8617, 0.2113, 0.7646], ["O", 0.2873, 0.515, 0.7075], ["O", 0.6365, 0.5337, 0.803], ["O", 0.707, 0.889, 0.6137], ["Ti", 0.9539, 0.506, 0.7101], ["O", 0.8056, 0.1698, 0.6129], ["Ge", 0.6257, 0.1791, 0.672], ["O", 0.6287, 0.9417, 0.7715], ["Ti", 0.3746, 0.5723, 0.6342], ["O", 0.9244, 0.7561, 0.7994], ["O", 0.0138, 0.991, 0.6142], ["O", 0.4088, 0.2561, 0.9396], ["O", 0.2836, 0.0053, 0.7099], ["O", 0.8014, 0.9083, 0.6687], ["Ge", 0.5406, 0.9737, 0.9298], ["Ge", 0.1246, 0.9483, 0.9414], ["Ge", 0.305, 0.4791, 0.7829], ["O", 0.4833, 0.9544, 0.9637], ["O", 0.0308, 0.7806, 0.6578], ["O", 0.4385, 0.6525, 0.7822], ["O", 0.4508, 0.8785, 0.708], ["O", 0.6808, 0.9579, 0.9189], ["O", 0.8716, 0.6601, 0.9636], ["O", 0.007, 0.7256, 0.9018], ["Ge", 0.8143, 0.3307, 0.6239], ["O", 0.4783, 0.1669, 0.6579], ["O", 0.7864, 0.3073, 0.6598], ["Ti", 0.5823, 0.3022, 0.9224], ["O", 0.0372, 0.9332, 0.867], ["Ti", 0.3544, 0.0501, 0.6315], ["Ti", 0.8979, 0.9063, 0.8016], ["Ti", 0.1043, 0.4238, 0.9362], ["O", 0.2237, 0.9796, 0.9115], ["O", 0.3122, 0.9773, 0.809], ["O", 0.0498, 0.0547, 0.7068]]}, "definitions": "The barrier for holes is the channel's valence edge less the insulator's, and that for electrons is the insulator's conduction edge less the channel's. By our own rule, the glass's valence edge passes over one filled level for every 20 anions, which in oxides usually puts it 0.2 to 0.7 eV under the highest, and with nitrogen can put it further. Its conduction edge passes over up to as many empty levels that are spread over fewer than ten atoms.", "run_times": ["r²SCAN and HSE06 on the channel's crystal (4 atoms): 11 s on 16 vCPUs (Intel Xeon).", "melt, quench and vibrations of the glass with PET-MAD, 6 runs (111 atoms): 1,982 to 6,441 s each on 4 vCPUs (AMD EPYC).", "r²SCAN relaxation of the glass in the DFT code, 6 runs (111 atoms): 263 to 466 s each on 16 vCPUs (Intel Xeon).", "levels of the glass in the DFT code, once with HSE06 and twice with dielectric-dependent PBE0, 6 runs (111 atoms): 652 to 843 s each on 16 vCPUs (Intel Xeon).", "melt and quench of the insulator on the channel with PET-MAD, 10 runs (297 atoms): 1,392 to 2,674 s each on 16 vCPUs (AMD EPYC).", "r²SCAN relaxation of the stack in the DFT code, 10 runs (387 atoms): 371 to 1,513 s each on 16 vCPUs (AMD EPYC, Intel Xeon)."]}